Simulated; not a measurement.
{"formula": "Ca3BiN", "space_group": "Pm-3m", "property": "a calculation that gave no result", "of": {"calculation": "a search for hops in a learned potential", "settings": {"ion": "N", "by": "interstitial"}}, "method": {"name": "a search for hops in a learned potential, for the crystal as relaxed in r²SCAN", "program": "UPET 0.3.1, and the DFT code"}, "notes": ["The remaining notes are on the crystal's structure and ground state.", "The ground state's two gaps alone don't show whether spin–orbit coupling has inverted the bands.", "Without spin–orbit coupling, the gap in r²SCAN of a compound of Pb, Bi or Po can be far wider than the real one, as it is in PbTe and Bi₂Te₃.", "With spin–orbit coupling a gap in r²SCAN is usually too narrow, unless the bands are inverted, so it needn't be nearer the real one than the gap without."], "structure": {"cell": {"a": 4.885}, "sites": [["Ca", "3c", 0, 0.5, 0.5], ["Bi", "1a", 0, 0, 0], ["N", "1b", 0.5, 0.5, 0.5]], "relaxed_in": "r²SCAN", "starting_structure": "a measured one from the Crystallography Open Database"}, "ground_state": {"method": "r²SCAN", "program": "dft", "energy_above_hull_meV_per_atom": 0, "magnetic_order": "none"}, "notes_on_the_results": {"notes": ["No barrier is given for interstitial N, since the learned potential PET-MAD lets the extra N bond to another, as a neutral atom would and an ion wouldn't, so it may have missed the ion's own hops. So DFT had no sound path to calculate. The search ran in the learned potential PET-MAD, in a supercell of 80 atoms that repeats every 13.8 Å, with the crystal's lattice held. The interstitial and its saddles were then relaxed again in a cell of 320 atoms (19.5 Å), whose energies are given. The potential has no notion of charge. The interstitial can rest in several forms. Form A is at (0.36, 0.50, 0.50), with 1 Ca at 2.11 Å and 1 N at 1.32 Å. Form B, which is 0.07 eV higher, is at (0.00, 0.00, 0.40), with 1 Bi at 2.25 Å and 4 Ca at 2.34 Å. Form C, which is 0.68 eV higher, is at (0.00, 0.23, 0.23), with 1 Bi at 2.15 Å and 1 Ca at 2.17 Å. Energies are counted from the interstitial's lowest form. The interstitial's lowest hops are one from form B to form B, of 0.97 Å along ⟨100⟩, with its saddle at 0.17 eV; one from form A to form A, of 0.66 Å along ⟨100⟩, at 0.51 eV; one from form B to form C, of 1.39 Å, at 0.69 eV. Of 5 candidate hops, 3 were followed to a saddle. The search dropped 1 of the 5 beforehand, for lying over about 5 eV halfway or for sliding to another resting place. As the potential relaxes them, without DFT, the hops that it followed to a saddle cross the crystal in all three directions at 0.69 eV. That figure doesn't count as a value. Every barrier, place, length and energy here, but the perfect crystal's, comes from structures that the learned potential relaxed and DFT didn't. In the supercell the potential has 0.73 eV for the saddle that limits its own easiest path, and on the same structures, with no atom moved, a second potential, PET-OMat, has 0.67 eV."]}, "run_times": {"this_calculation": ["The learned potential PET-MAD, relaxations and nudged elastic bands for an interstitial's hops, then single points of the smaller cell in PET-OMat (81 atoms, at least 3 paths, minima and saddles relaxed again with 321 atoms): 2.7 min on 16 vCPUs (Intel Xeon)."]}}